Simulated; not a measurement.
{"formula": "Ag2HgSiSeS3", "space_group": "Cm", "property": "band gap under pressure", "method": {"name": "r²SCAN, from cells of slightly less and more volume with the shape and atoms relaxed, at 0 K", "program": "dft", "known_error": "In our tests of r²SCAN on nine mostly stiff crystals without moments, the gap's dE/d ln V was on average 1.0 eV from the measured one and its dE/dP 7 meV per GPa, though a soft crystal's error per GPa can be many times that."}, "notes": ["The slopes leave out spin–orbit coupling, which can change them.", "The remaining notes are on the crystal's structure and ground state.", "r²SCAN puts Cu's and Ag's filled d levels too high, so such a compound's gap is typically 0.6 to 1.1 eV too narrow, and can close."], "caution": "Some of these results are doubtful; see the notes after them.", "structure": {"cell": {"a": 8.042, "b": 7.894, "c": 7.048, "beta": 124.17}, "sites": [["Ag", "4b", 0, 0.2235, 0], ["Hg", "2a", 0.4658, 0, 0.4936], ["Si", "2a", 0.9671, 0, 0.4786], ["Se", "2a", 0.3106, 0, 0.7364], ["S", "2a", 0.8572, 0, 0.6923], ["S", "4b", 0.3718, 0.2835, 0.2588]], "relaxed_in": "r²SCAN", "starting_structure": "a calculated one from the Open Quantum Materials Database"}, "values": {"gap_slope_with_pressure_meV_per_GPa": null, "gap_slope_with_log_volume_eV": null, "least_direct_gap_slope_with_log_volume_eV": null, "hydrostatic_bulk_modulus_GPa": 52.7}, "ground_state": {"method": "r²SCAN", "program": "dft", "energy_above_hull_meV_per_atom": 29, "band_gap_eV": 0.69, "band_gap_with_spin_orbit_eV": 0.68, "magnetic_order": "none"}, "notes_on_the_results": {"notes": ["With 2% less and more volume (steps of 0.02 in ln V), and the shape and atoms relaxed, the pressure changes by +1.06 and −1.05 GPa, which is a bulk modulus of 52.7 GPa. Each 1% of volume changes a by 0.20%, b by 0.46% and c by 0.34%, and the angles too.", "The r²SCAN gap changes by +71 meV when squeezed and by −58 meV when stretched. Those make no single slope. The squeezed side alone gives a dE/d ln V of −3.54 eV and the stretched side −2.92, and neither counts as a result.", "The least direct gap changes by +67 meV when squeezed and by −53 meV when stretched. Those make no single slope. The squeezed side alone gives a dE/d ln V of −3.35 eV and the stretched side −2.65, and neither counts as a result."]}, "run_times": {"this_property": ["r²SCAN relaxation in a fixed cell, 9 runs (8 atoms, 200 k-points): from 18 s (4 steps) to 29 s (5 steps) on 16 vCPUs (AMD EPYC), summing to 3.6 min.", "r²SCAN single point with band energies, 3 runs (8 atoms, 128 k-points): from 20 s (bands at 50 k-points) to 24 s (bands at 61 k-points) on 4 vCPUs (AMD EPYC), summing to 68 s.", "Together these used 62 vCPU-minutes."]}}